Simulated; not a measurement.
{"material": "amorphous Si₇₀N₂₂H₈ at 2.144 g/cm³", "nominal_atomic_percent": {"H": 8.0, "N": 22.0, "Si": 70.0}, "how_its_cells_were_made": "Learned potentials (NEPs) cooled 6 melts of about 107 atoms (starting temperature 3000 to 3600 K) at 6.7 to 110 K/ps, at the stated density. Of several coolings of each, the amorphous one of lowest energy was annealed by the learned potential PET-MAD. The amorphous ones were 6 from NEP89. VASP, in r²SCAN+rVV10 without spin, then relaxed each glass's atoms at 0 K. Springs hindered gas molecules from forming while it was hot. The density is an input. So fast a quench leaves far more dangling bonds than a real film has, and the composition may really crystallise or unmix.", "cell": "Number 2 of 6. One cell's values scatter about the glass's.", "atoms_in_the_cell": {"H": 8, "N": 24, "Si": 75}, "structure": {"method": "A learned potential's quench, last relaxed in r²SCAN+rVV10 by our DFT code.", "cubic_cell_side_angstrom": 12.381, "positions_angstrom": {"H": [[7.83, 8.93, 4.54], [0.34, 9.02, 1.99], [9.73, 12.2, 4.96], [0.93, 10.29, 12.23], [10.01, 9.98, 5.79], [8.27, 9.53, 7.96], [10.11, 11.17, 1.14], [7.57, 8.92, 11.48]], "N": [[9.46, 1.24, 0.39], [0.8, 9.58, 7.69], [7.73, 0.98, 9.22], [2.24, 9.32, 10.08], [0.31, 11.3, 9.84], [5.17, 0.5, 0.28], [2.76, 11.89, 11.22], [6.05, 11.39, 2.46], [2.65, 11.8, 8.35], [9.78, 11.58, 10.91], [6.82, 2.4, 11.35], [0.29, 8.33, 5.15], [9.8, 0.36, 5.82], [1.29, 6.05, 1.8], [7.16, 11.01, 9.79], [0.05, 12.26, 7.2], [1.24, 8.77, 2.38], [4.93, 0.6, 9.92], [2.3, 7.53, 12.11], [7.64, 11.45, 0.16], [10.85, 10.3, 6.26], [11.55, 1.24, 10.82], [9.43, 2.97, 10.33], [10.16, 12.01, 8.58]], "Si": [[1.5, 9.12, 4.09], [2.14, 7.53, 1.48], [3.29, 2.36, 4.75], [3.63, 8.15, 4.29], [2.24, 2.52, 9.51], [1.51, 10.68, 10.92], [6.91, 5.86, 4.59], [7.17, 6.89, 9.28], [0.07, 5.67, 2.97], [5.39, 2.12, 3.8], [10.34, 2.2, 11.66], [0.34, 3.0, 6.0], [10.62, 3.67, 9.17], [11.94, 9.0, 6.59], [0.97, 11.24, 8.23], [10.55, 3.39, 6.86], [3.09, 3.29, 1.1], [6.61, 12.36, 1.24], [12.28, 3.32, 3.59], [3.74, 11.8, 0.35], [5.22, 3.64, 1.98], [3.65, 3.25, 11.22], [3.65, 4.25, 6.08], [1.94, 2.19, 2.82], [3.71, 7.69, 7.46], [8.06, 7.2, 11.49], [2.82, 6.36, 5.62], [10.23, 6.14, 2.2], [11.12, 5.96, 9.22], [11.19, 12.13, 10.04], [4.72, 7.12, 9.58], [1.84, 8.5, 8.58], [0.06, 2.68, 10.28], [7.03, 3.41, 0.42], [3.21, 0.32, 9.74], [1.12, 6.1, 8.91], [1.37, 6.29, 11.27], [5.5, 0.47, 6.86], [9.15, 1.98, 5.6], [10.75, 11.87, 6.97], [8.71, 11.94, 9.58], [9.3, 11.9, 0.13], [6.7, 4.54, 8.88], [4.97, 9.0, 5.95], [5.73, 5.93, 2.37], [4.92, 12.23, 3.36], [10.69, 5.57, 5.88], [7.8, 2.58, 9.91], [2.67, 12.36, 2.44], [1.93, 4.05, 7.68], [1.47, 4.77, 0.61], [1.06, 0.72, 6.01], [11.78, 3.99, 12.21], [6.85, 10.39, 11.43], [9.73, 2.89, 3.48], [4.75, 9.64, 0.26], [9.15, 5.19, 4.04], [6.28, 0.0, 9.04], [8.24, 8.09, 7.57], [5.07, 5.04, 10.6], [8.37, 1.91, 1.61], [4.53, 11.24, 5.44], [3.4, 8.45, 11.1], [6.73, 2.23, 5.75], [1.97, 11.47, 4.48], [10.43, 7.31, 7.44], [4.38, 7.87, 2.1], [7.09, 8.05, 5.51], [3.15, 0.36, 6.89], [10.0, 7.57, 0.42], [5.27, 1.6, 11.33], [6.59, 5.68, 0.11], [6.01, 4.37, 6.48], [11.41, 6.25, 11.5], [0.43, 6.55, 5.1]]}}, "density": {"method": "It's an input.", "g_per_cm3": 2.14}, "pressure": {"method": "The static pressure at that density, in r²SCAN+rVV10 by our DFT code.", "known_error": "It was within 1.5 GPa of VASP's in 19 films. It depends on the quench, and isn't a prediction of a deposited film's stress.", "gpa": -2.6}, "thermal_conductivity": {"method": "Calculated by the harmonic theory of Allen and Feldman, in r²SCAN+rVV10 without spin, by our plane-wave PAW DFT code. That relaxed the cell's atoms again at its volume, to 0.003 eV/Å, and found its force constants by perturbation theory, at 500 eV and the k-point (¼, ¼, ¼). They were interpolated to 4×4×4 wavevectors. The long-ranged forces of the Born charges are left out in this cell, and the levels there are smeared by 0.05 eV. A mode's diffusivity sums its couplings to the others by the heat flux, and we gave that sum's delta function a Gaussian's standard deviation of 1.2 meV, which is four spacings of the lower half of the modes. The modes have Bose–Einstein statistics, and the structure is frozen at every temperature. Anharmonicity, the long free paths of sound waves, any electrons' heat and a film's interfaces are left out.", "known_error": "It failed its check, and can read far too low. For 17 films of silicon nitride, silicon and carbon at room temperature, it gave a median 0.7 of the measured value, and 0.4 to 1.0 for eight in ten. It told them apart no better than one constant does. Hydrogenated silicon came out at a third of the measured value, and a bulk diamond-like carbon at under a tenth. Three carbon films read 0.8 to 1.5 at room temperature, and 0.4 to 0.9 at 100 K.", "cautions": ["Some of these results are doubtful; see the notes after them."], "at_300_k_w_per_m_k": 0.661, "along_x_y_and_z_at_300_k_w_per_m_k": [0.7, 0.609, 0.674], "by_temperature_w_per_m_k": {"100 K": 0.367, "150 K": 0.501, "200 K": 0.58, "250 K": 0.629, "300 K": 0.661, "400 K": 0.697, "500 K": 0.715, "600 K": 0.726}, "notes_on_the_results": {"cautions": ["In this cell, halving or doubling the Gaussian changes the value at 100 K by 13%.", "Its response to a field was very uneven, or off by over 10% by the program's estimate, so it was run again without the field."]}}, "run_times": ["r²SCAN+rVV10 relaxation, perturbation theory with a field and Allen–Feldman sums in our DFT code (107 atoms): 1,973 s on 16 vCPUs (AMD EPYC).", "r²SCAN+rVV10 relaxation, perturbation theory and Allen–Feldman sums in our DFT code (107 atoms): 1,646 s on 16 vCPUs (AMD EPYC)."]}